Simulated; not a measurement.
{"formula": "CrBr3", "space_group": "R-3", "property": "magnetic ordering temperature, exchange couplings and magnons", "method": {"name": "r²SCAN+U+rVV10 (U = 1 eV on Cr) fit to collinear orders' energies, with a classical Monte Carlo", "program": "The DFT code and UppASD 6.0.2", "known_error": "On oxides and fluorides with a U it was mostly too low, and came within a quarter of the measured ordering temperature for 7 of 9 in our first test but only 1 of 11 in a second, where it gave 0.1 to 2 times the measured one, and it was far too high for a ferromagnetic iodide."}, "notes": ["The couplings are from the energies of collinear orders, with the relaxed crystal held. 14 runs were made, in cells of up to 32 atoms. The k-meshes have 16 to 50 points.", "The Curie–Weiss temperature is much rougher than an ordering temperature, and can have the wrong sign where couplings compete.", "A coupling's neighbours are the number of such pairs that an atom of its first site has, on average.", "With the same couplings, quantum spins S would have mean-field and Curie–Weiss temperatures (S + 1)/S times as large as these classical ones.", "With a U the couplings and magnons may still be too strong. Classical spins order too low, which can hide that in the temperature.", "The remaining notes are on the crystal's structure and ground state.", "In our tests on five chlorides and bromides, the gap in r²SCAN with a U was up to 1.5 eV too narrow.", "r²SCAN+U+rVV10 can choose the wrong magnetic order, or give one to a crystal that really has none."], "values": {"curie_temperature_K": 56, "mean_field_temperature_K": 91, "curie_weiss_temperature_K": 91, "model_keeps_the_order": true, "magnon_bandwidth_meV": 27, "spin_wave_stiffness_meV_Å2": 42, "exchange_stiffness_pJ_per_m": 0.48, "mean_spins_with_what_they_induce_μB": {"Cr": 3.0}, "chief_couplings": [{"pair": "Cr–Cr", "distance_Å": 3.66, "neighbours": 3, "J_meV": 6.6}, {"pair": "Cr–Cr", "distance_Å": 6.34, "neighbours": 6, "J_meV": 0.43}, {"pair": "Cr–Cr", "distance_Å": 7.13, "neighbours": 9, "J_meV": 0.18}, {"pair": "Cr–Cr", "distance_Å": 7.32, "neighbours": 3, "J_meV": -0.15}]}, "measured": ["The measured magnetic order is ferromagnetic, at 6 K, by neutron diffraction, on a powder (Lis et al., Materials, 2023).", "The measured Curie temperature is about 32 K, by SQUID magnetometry, on single crystals (Wang et al., Nature Communications, 2021).", "The measured Weiss temperature is 49.7 K, along c, from the magnetic susceptibility, on a single crystal (Yu et al., Frontiers of Physics, 2019).", "A real order can be non-collinear, or repeat over a longer distance than any of the few arrangements that are calculated.", "A measured Weiss temperature is the intercept of a fit, and depends on the range that is fitted and on the crystal field as well as on the exchange.", "Measured: Curie temperature 33 K.", "Measured: Curie temperature 32.5 K (BiI3 type).", "Measured: Curie-Weiss temperature 50 K.", "Measured: Curie-Weiss temperature 47 K (fit above about 100 K).", "Measured: Curie-Weiss temperature 47 K (single crystal, magnetic balance)."], "structure": {"cell": {"a": 6.34, "c": 18.343}, "sites": [["Cr", "6c", 0, 0, 0.1664], ["Br", "18f", -0.0184, 0.3159, 0.0883]], "relaxed_in": "r²SCAN+U+rVV10 (U = 1 eV on Cr)", "starting_structure": "a measured one from the Crystallography Open Database"}, "ground_state": {"method": "r²SCAN+U+rVV10", "program": "dft", "energy_above_hull_meV_per_atom": 0, "magnetic_order": "ferromagnetic"}, "notes_on_the_results": {"notes": ["They are fitted to E = −Σ J e·e over pairs of unit vectors, so a positive J favours parallel spins. There are 6 couplings, out to 7.3 Å, which take in those of longer bonds. Of the couplings, 1 is too small to tell from none, and taken as none. The fit misses the energies by 0.09 meV per spin, where those energies span 20 meV per spin.", "All of one atom's couplings add up to: Cr +23.6 meV.", "In the model this order is stable against every small turn, so no spiral, canting or other order lies lower.", "The magnons are from linear spin-wave theory without anisotropy. Their stiffness is the geometric mean of three principal values that run from 20 to 61 meV Å²."]}, "run_times": {"this_property": ["r²SCAN+U+rVV10 single point, 5 runs (spin-polarised): from 11 s (8 atoms, 50 k-points) to 14 s (16 atoms, 25 k-points) on 4 vCPUs (AMD EPYC), summing to 60 s.", "r²SCAN+U+rVV10 single point, 9 runs (spin-polarised): from 6 s (16 atoms, 24 k-points) to 13 s (32 atoms, 16 k-points) on 16 vCPUs (AMD EPYC), summing to 81 s.", "UppASD, classical Heisenberg Monte Carlo temperature scan with the model's ground state and spin waves (2 spins and 21 couplings per cell, supercells of some thousands of spins): 17 s on 16 vCPUs (Intel Xeon).", "Together these used 30 vCPU-minutes."]}}